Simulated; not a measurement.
{"formula": "Sc6Al2O", "space_group": "Fm-3m", "property": "relaxed structure and formation energy", "method": {"name": "r²SCAN", "program": "dft", "known_error": "On alloys and other crystals with few anions or none in our tests, it missed measured formation enthalpies by 0.05 eV per atom and volumes by 1.5% on average. Its competing phases and elements may have used one too. Put on one zero, their energies agreed within 0.13 meV per atom in nine of ten, but about one magnetic run in fifty ended in another state."}, "notes": ["A learned potential took the relaxation's first steps, and DFT finished it. No distortion of lower symmetry was looked for, except any that an order of spins or orbitals brings, so the crystal may be unstable against one.", "The hull is built from a list of measured and predicted phases of these elements, in the same method. Most of those were relaxed by a learned potential and then loosely by DFT, which in a few left the potential's cell as it was.", "In our tests the cohesive energies of 22 transition metals missed by 0.4 eV per atom on average, and a compound carries its elements' errors in proportion.", "The states at the Fermi level are averaged over about 0.1 eV.", "The formation energy is relative to hcp Sc (ferromagnetic in r²SCAN, unlike the real metal; the moments lower it by about 40 meV per atom), fcc Al and O₂ molecules.", "Our list of phases has no other structure of this formula, so none was compared."], "caution": "Some of these results are doubtful; see the notes after them.", "values": {"formation_energy_eV_per_atom": -0.961, "energy_above_hull_meV_per_atom": 40, "cohesive_energy_eV_per_atom": 4.76, "band_gap_eV": 0.0, "states_at_fermi_level_per_eV_per_atom": 0.82, "unenhanced_sommerfeld_coefficient_mJ_per_K2_per_mol_of_atoms": 1.94, "density_g_per_cm3": 3.28, "volume_Å3_per_atom": 19.13, "magnetic_order": "antiferromagnetic", "kind_of_order_is_decided_in_this_method": false, "net_moment_μB_per_formula_unit": 0.0, "dimensions_of_bonding": 3, "is_polar": false, "nearest_neighbours_Å": {"Sc–O": 2.2, "Sc–Al": 3.12}, "neighbours": {"Sc": "1 O at 2.20 Å, 8 Sc (4 at 3.11 and 4 at 3.14 Å) and 4 Al at 3.12 Å", "Al": "12 Sc at 3.12 Å [cuboctahedron]", "O": "6 Sc at 2.20 Å [OSc₆ octahedron]"}, "lowest_mixture_of_other_formulas": [{"formula": "Sc3AlO", "space_group": "Pm-3m", "share_of_atoms": 0.556, "formation_energy_eV_per_atom": -1.565, "structure_is_from": "OQMD"}, {"formula": "Sc3Al", "space_group": "P6_3/mmc", "share_of_atoms": 0.444, "formation_energy_eV_per_atom": -0.295, "structure_is_from": "the Materials Project"}], "energy_above_that_mixture_meV_per_atom": 40}, "structure": {"cell": {"a": 8.831}, "sites": [["Sc", "24e", 0.2489, 0, 0], ["Al", "8c", 0.25, 0.25, 0.25], ["O", "4a", 0, 0, 0]], "relaxed_in": "r²SCAN", "before_relaxation": {"source": "a calculated one from the Alexandria database", "space_group": "Fm-3m", "cell": {"a": 8.853}, "sites": [["Sc", "24e", 0.2482, 0, 0], ["Al", "8c", 0.25, 0.25, 0.25], ["O", "4a", 0, 0, 0]]}}, "notes_on_the_results": {"notes": ["The relaxed crystal is itself among the listed phases, one from Alexandria.", "The magnetic order is undecided, since the lowest states are too close to rank with confidence. DFT often gives a metal weak moments that the real one lacks, so this one's may not be real.", "In its magnetic order, a distortion strains the crystal by up to 0.4%, which is averaged out in the structure that is given."]}, "run_times": {"relaxation_and_ground_state": ["The learned potential PET-MAD, first guess at the structure, which DFT may not use (9 atoms): 13 s on 4 vCPUs (Intel Xeon).", "r²SCAN single point, 13 runs: from 4 s (9 atoms, 6×6×6 k-mesh, light settings) to 32 s (9 atoms, 6×6×6 k-mesh, spin-polarised, light settings) on 4 vCPUs (AMD EPYC), summing to 3.1 min.", "r²SCAN single point, 4 runs (18 atoms, spin-polarised): from 6 s (108 k-points, light settings) to 14 s (256 k-points) on 16 vCPUs (AMD EPYC), summing to 37 s.", "r²SCAN relaxation, 2 runs (spin-polarised): 11 s (9 atoms, 6×6×6 k-mesh, 6 steps) and 12 s (18 atoms, 108 k-points, 4 steps) on 16 vCPUs (AMD EPYC).", "r²SCAN relaxation (9 atoms, 6×6×6 k-mesh, 5 steps): 11 s on 4 vCPUs (AMD EPYC).", "r²SCAN single point with band energies (18 atoms, 256 k-points, bands at 88 k-points, spin-polarised): 27 s on 16 vCPUs (AMD EPYC).", "Together these used 37 vCPU-minutes."]}}